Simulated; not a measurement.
{"formula": "Sr3Lu4O9", "space_group": "R32", "property": "lattice thermal conductivity", "of": {"temperature_K": 300}, "method": {"name": "harmonic phonons by finite displacements in r²SCAN", "program": "Our DFT code for the forces and phonopy 4.13 for the interpolation, with our own scripts for the force constants and sums", "known_error": "In our tests of r²SCAN, 11 of 136 crystals with a measured structure had an imaginary mode, and in 7 crystals whose lowest mode was at 20i to 73i cm⁻¹, VASP's lay within 9 cm⁻¹ of it."}, "notes": ["Wavevectors q are in the reciprocal axes of the conventional cell.", "The remaining notes are on the crystal's structure and ground state.", "The gap in r²SCAN is typically 20 to 30% too narrow, by our tests."], "caution": "The crystal's structure or ground state is in some doubt; see the notes after the results.", "values": {"conductivity_W_per_m_K": null}, "structure": {"cell": {"a": 5.865, "c": 24.673}, "sites": [["Sr", "3a", 0, 0, 0], ["Sr", "6c", 0, 0, 0.4133], ["Lu", "6c", 0, 0, 0.1558], ["Lu", "6c", 0, 0, 0.2816], ["O", "9d", 0.5832, 0, 0], ["O", "18f", 0.0135, 0.4187, 0.4435]], "relaxed_in": "r²SCAN", "starting_structure": "a calculated one from the Open Quantum Materials Database"}, "ground_state": {"method": "r²SCAN", "program": "our DFT code", "energy_above_hull_meV_per_atom": 68, "magnetic_order": "none"}, "notes_on_the_results": {"notes": ["No conductivity was calculated, since the Boltzmann equation needs every phonon to be real.", "There are imaginary modes at 3 of the 4 wavevectors that were calculated. The lowest calculated mode is 50i cm⁻¹ at q = (0, 1/2, 1). It has 92% of its kinetic energy on Sr, and moves the atoms mostly along c. Sr moves furthest. So the crystal would distort at 0 K, unless zero-point motion prevents it. Heat can make such a structure stable, which harmonic phonons can't show.", "The remaining notes are on the crystal's structure and ground state.", "Another structure of this formula, one built by analogy with a form of Ba₃Lu₄O₉, in space group R3, lies 15 meV per atom below the crystal."]}, "run_times": {"this_property": ["Our DFT code, r²SCAN single point, 19 runs (16 atoms, 4×4×4 k-mesh): 20 to 40 s each on 4 vCPUs (AMD EPYC), summing to 10 min.", "Our DFT code, r²SCAN single point, 60 runs (32 atoms, 32 k-points): 19 to 30 s each on 16 vCPUs, summing to 25 min.", "Our DFT code, r²SCAN DFPT permittivity and Born charges with their ground state (16 atoms, 49 k-points, further k-points of its own for the field's response): 11 s on 16 vCPUs (AMD EPYC).", "phonopy, phonon spectrum and thermal properties from given force constants (16 atoms): 13 s on 4 vCPUs (Intel Xeon).", "phonopy, phonon density of states from given force constants (16 atoms): 5 s on 4 vCPUs (Intel Xeon).", "Together these used 7.3 vCPU-hours."]}}